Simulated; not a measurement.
{"formula": "CoNiPd4", "space_group": "Cmmm", "property": "optical response and colour of a metal", "method": {"name": "r²SCAN", "program": "dft", "known_error": "In our tests on 21 metals, its reflectance near 633 nm missed the measured one by 4 percentage points in the median, but by 19 to 28 in copper, TiN and AuAl₂, and in an earlier test by 38 in VN."}, "notes": ["The spectrum is that of independent particles, without local fields or spin–orbit coupling. The free electrons' damping isn't calculated, but taken as 0.1 eV. The transitions between bands are smeared by 0.1 eV, and their lifetimes, which would smooth peaks and dips, are left out.", "A reflectance is a flat surface's at normal incidence, and the colour is that of its mirror reflection in daylight. They and ε are means over polarisations. The film is free-standing and has that mean ε, and the sunlight is AM1.5G. The sphere is far smaller than the wavelength, and a value for a range is a mean over photon energy.", "These are the figures of the magnetic order that is given, and can change much with that order. The plasma energy and colour can be far off if the moments are false.", "The lowest plasmon is taken as the first energy at which ε₁ rises through zero with an ε₂ under 2, or under 5 if that zero is sharp. The strongest peak of energy loss can lie far higher.", "The remaining notes are on the crystal's structure and ground state.", "r²SCAN puts the magnetic metals Cr, Fe and Co too low in energy beside many of their compounds, so one that has been made can seem unstable, most of all where that element is among its competing phases.", "r²SCAN can give a metal moments that are too large, or that the real one lacks, and can choose the wrong order."], "structure": {"cell": {"a": 3.845, "b": 11.148, "c": 3.853}, "sites": [["Co", "2a", 0, 0, 0], ["Ni", "2c", 0.5, 0, 0.5], ["Pd", "4i", 0, 0.3433, 0], ["Pd", "4j", 0, 0.1581, 0.5]], "relaxed_in": "r²SCAN", "starting_structure": "a guess, made by putting other elements into another crystal's structure, and relaxing or resizing it with learned potentials"}, "values": {"unscreened_plasma_energy_of_free_electrons_eV": 5.82, "least_unscreened_plasma_energy_over_polarisations_eV": 5.26, "polarisation_of_plasmon_and_onset": "along a", "lowest_plasmon_eV": 7.94, "interband_onset_eV": null, "reflectance_percent": {"450 nm": 64, "550 nm": 69, "633 nm": 70, "650 nm": 70}, "permittivity_at_633_nm": {"ε1": -14, "ε2": 23}, "interband_ε2": {"0.5 eV": 68, "0.75 eV": 46, "1 eV": 43, "1.25 eV": 40, "1.5 eV": 33, "2 eV": 22, "3 eV": 11, "5 eV": 5.0}, "plasmonic_quality_−ε1/ε2_at_633_nm": 0.63, "colour_CIELAB": {"L*": 86, "a*": -1, "b*": 4, "C*": 4}, "sunlight_absorbed_by_an_opaque_piece_percent": 29, "daylight_through_a_10_nm_film_percent": 20, "width_of_hyperbolic_range_eV": 0.0, "absorption_of_a_small_sphere_in_water_um2_per_um3": {"400 to 700 nm": 15, "700 to 1350 nm": 3.3}, "mean_interband_ε2_from_800_to_2500_nm": 44}, "ground_state": {"method": "r²SCAN", "program": "dft", "energy_above_hull_meV_per_atom": 3, "magnetic_order": "ferromagnetic"}, "notes_on_the_results": {"notes": ["The free electrons' plasma energy is 5.82 eV (6.2 along a, 5.3 along b and 5.9 along c). The plasmon is given for light polarised along a, where the crystal conducts best. With the transitions between bands, the lowest plasmon lies at 7.94 eV, where that polarisation's ε₁ rises through zero and ε₂, with the free electrons' part, is 2.0. By axis, the lowest plasmons are: 7.94 eV along a, none under 8 eV (a zero at 7.83 eV is too damped) along b and none under 8 eV (a zero at 7.93 eV is too damped) along c.", "For light polarised along a, the ε₂ of the transitions between bands is already over 1 at 0.3 eV, the lowest energy that is looked at, so no onset is given. A clear window, in which it stays under 1 just above the plasmon, is looked for only where the plasmon lies under 5 eV.", "The absorption of a small sphere of it in water has no strong, clear peak between 0.5 and 5 eV, but rises to 101 μm² per μm³ by 5 eV. The sphere's plasmon needs ε₁ near −3.5 and a small ε₂.", "From 7.84 eV to 7.94 eV, ε₁ is negative for one polarisation and positive for another. But to count as hyperbolic it has to be larger in size than ε₂ in both, and no such range is 0.05 eV wide. Within that stretch it comes nearest at 7.89 eV, where ε is −0.04 + 2.0i along a, 0.04 + 2.0i along b and −0.02 + 2.0i along c."]}, "run_times": {"this_property": ["r²SCAN single point with independent-particle optics (6 atoms, 1,280 k-points, 640-point k-mesh for the optics, 114 bands, k·p interpolation between the k-points, spin-polarised): 94 s on 16 vCPUs (AMD EPYC)."]}}